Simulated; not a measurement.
{"formula": "CdO", "space_group": "P6_3/mmc", "property": "effective masses", "method": {"name": "r²SCAN without spin–orbit coupling or phonons, as the bare bands' conductivity masses, averaged over each edge's carriers at 300 K", "program": "The DFT code and BoltzTraP2 26.3.1"}, "notes": ["A carrier's mass is the harmonic mean over directions.", "The distance to the next band is the least at one k-point, among the states within 0.1 eV of the edge.", "The remaining notes are on the crystal's structure and ground state.", "The gap of an oxide of Zn, Cd, In or tetravalent Sn in r²SCAN is often half the real one."], "caution": "Some of these results are doubtful; see the notes after them.", "values": {"electron_mass_mₑ": 0.12, "electron_masses_by_direction_mₑ": {"in the ab plane": 0.1, "along c": 0.18}, "electron_density_of_states_mass_mₑ": 0.11, "effective_density_of_conduction_states_at_300_K_per_cm3": 9.6e+17, "conduction_bottom_at": "Γ", "distance_to_the_next_conduction_band_eV": 4.65, "hole_mass_mₑ": 1.1, "hole_masses_by_direction_mₑ": {"in the ab plane": 3.2, "along c": 0.46}, "hole_density_of_states_mass_mₑ": 4.7, "effective_density_of_valence_states_at_300_K_per_cm3": 2.6e+20, "valence_top_at": "H", "distance_to_the_next_valence_band_eV": 0.0}, "measured": ["Measured on CdO (Fm-3m): electron mass 0.2 m_e (300 K).", "Measured on CdO (Fm-3m): electron mass 0.3 m_e.", "Measured on CdO (Fm-3m): electron mass 0.14 m_e."], "structure": {"cell": {"a": 3.866, "c": 4.733}, "sites": [["Cd", "2c", "1/3", "2/3", 0.25], ["O", "2d", "1/3", "2/3", 0.75]], "relaxed_in": "r²SCAN", "starting_structure": "a calculated one from the Open Quantum Materials Database"}, "ground_state": {"method": "r²SCAN", "program": "dft", "energy_above_hull_meV_per_atom": 48, "magnetic_order": "none"}, "notes_on_the_results": {"notes": ["Two bands meet at the valence top.", "The gap of these bands, 0.17 eV, is well under HSE06's with spin–orbit coupling, 1.09, so a light band's mass is probably too light.", "The remaining notes are on the crystal's structure and ground state.", "The crystal lies 48 meV per atom above another structure of this formula, a measured one (COD 9006671) in space group Fm-3m."], "on_the_method": {"known_error": "These bands' gap is far from HSE06's, which our tests don't cover, and a light band's mass can then be off by a factor of two or more."}}, "run_times": {"this_property": ["r²SCAN single point with band energies, 5 runs (4 atoms, 448 k-points): from 5 s (bands at 244 k-points) to 8 s (bands at 320 k-points) on 4 vCPUs (AMD EPYC), summing to 32 s.", "BoltzTraP2, band interpolation and Boltzmann transport (4 atoms, 3 bands, 563 irreducible k-points): 9 s on 4 vCPUs (Intel Xeon).", "Together these used 2.7 vCPU-minutes."]}}